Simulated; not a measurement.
{"step": "AlF* → Al* + F*", "face": "D0₂₃-ZrAl₃(110)", "about": "Part of a network of reactions for the thermal atomic layer deposition of ZrAl3 on itself. The slab was cut from the crystal at rev-vdW-DF2's lattice (a = 4.007, c = 17.296 Å), and is 8.6 Å thick, with its lowest 57% of atoms held and Al outermost. In rev-vdW-DF2 it had the lowest surface energy of 26 endings of 5 low-index faces that aren't polar, each in its smallest cell, at chemical potentials midway between those of the film's equilibria with its two neighbouring solids. In rev-vdW-DF2's tests of this slab with Cl, CO and an adatom, a finer k-mesh than the energies' moved an energy of adsorption by up to 0.03 eV (1.9%), a wider cell (where the site was the same) by 0.01 eV (0.7%), and more held layers by 0.05 eV (3.6%), where the percentages are of those energies' mean size. The film is taken to be this form of the crystal, though it may grow in another, or be amorphous.", "method": "Plane-wave PAW DFT in our DFT code. rev-vdW-DF2 made the structures and vibrations, from starts that learned potentials proposed, and r²SCAN+rVV10, optB88-vdW and RPBE are single points on those structures. optB88-vdW is close kin to rev-vdW-DF2, so their agreement shows little, and RPBE has no dispersion, so it binds large fragments too weakly. A star marks what is adsorbed. Each fragment is alone in its cell on a clean face, where a film that grows is crowded and rough. Energies are electronic, with no zero-point energy unless they say so. The slab is Al66Zr18, with its lowest 48 atoms held, in a cell of 1.47 nm² by 25 Å, with a dipole correction. Its k-mesh is 2×2 shifted for structures and 3×3 shifted for energies, which are extrapolated from a Gaussian smearing of 0.2 eV. Each energy had a search for lower electronic states. rev-vdW-DF2's also tested for a magnet, and the other methods have spin only where it found one. Wavenumbers are with the slab held still, so by the reduced mass the stretch of a bond to one of its atoms is too low, by up to about half where that atom is much the lighter. Reactants and products are each at their lowest found, and apart, from runs that aren't among those timed here. Free molecules and solids were relaxed in rev-vdW-DF2 too, in cells and meshes of their own, and each method has one cutoff for them and the slab. Atoms count as bonded within 1.22 times the sum of their covalent radii plus 0.1 Å, and hollows of different stacking aren't told apart.", "search": "The learned potential PET-MAD began 18 scans and 40 guesses with the bonds half made, and refined the lowest, which it also tried at 24 other places. Another learned potential climbed from 32 copies of the lowest tops. DFT tried 2 of the lowest paths, and a lower one may exist. Moves between sites and conformers are taken to be faster than the step. One calculator jumped between all these structures, which is the likely cause of any warning on its trajectory's energy.", "known_errors": ["Against 15 barriers of small molecules on Ru, Rh, Ir and NiAl, derived from measurements (three are those of functionals that match molecular beams, one of them RPBE), the mean absolute error was 0.41 eV (46% of the mean size) in rev-vdW-DF2, 0.50 (55%) in r²SCAN+rVV10, 0.35 (39%) in optB88-vdW and 0.16 (18%) in RPBE. On average rev-vdW-DF2 put the 7 from the gas 0.56 eV (77%) too low, the 5 splittings on the surface 0.29 eV (31%) too low and the 3 recombinations 0.28 eV (22%) too high. In rev-vdW-DF2, 29 differences between them of over 0.2 eV (0.87 on average) were 58% off, and 86% had the right sign. So rev-vdW-DF2 missed our pass mark (0.2 eV and 25%, with differences under 50% off and 85% right in sign). RPBE met it. Trends between faces are barely tested. No measured case had a halogen, a precursor or a large ligand, or was on Mo or a silicide.", "In all 26 whole reactions that were checked against tabulated enthalpies (of metal halides, carbonyls and RuO₄), all four methods put the way from the gaseous precursor to the film too far uphill, by a mean 1.6 to 1.9 eV a molecule (47% to 57% of the mean size). Their spread doesn't show this error, and how it's shared among the steps is unknown.", "A random 162 steps were searched again on PET-MAD alone, about three times as hard and from another seed. In rev-vdW-DF2 its top was over 0.1 eV lower (about 14% of a typical barrier) in 24, and that much higher in 11. Only 10 of the lower ones were converged saddles that lead to the products, and those were at most 0.5 eV lower.", "As a test of the program alone, VASP made r²SCAN+rVV10 single points on the same structures for 1099 steps of smaller fragments without spin. Its barriers differed from our DFT code's by a mean 0.004 eV (0.6% of their mean size), and by at most 0.03."], "outcome": "The top is a saddle that was converged on DFT's forces, with a negative curvature along its mode. DFT relaxations from its two sides gave the structures before and after it. Those could stop at 0.05 eV/Å, so either may be a shelf and no true minimum.", "top_above_the_reactants_eV": {"rev-vdW-DF2": 0.27, "r²SCAN+rVV10": 0.44, "optB88-vdW": 0.24, "RPBE": 0.35, "range": "0.20 eV, 62% of their mean size (0.20 eV without RPBE)"}, "top_above_the_free_molecule_eV": {"rev-vdW-DF2": -1.38, "r²SCAN+rVV10": -1.71, "optB88-vdW": -1.31, "RPBE": -1.16, "range": "0.55 eV, 40% of their mean size (0.40 eV without RPBE)", "signs": "agree"}, "reaction_energy_eV": {"rev-vdW-DF2": -0.29, "r²SCAN+rVV10": -0.26, "optB88-vdW": -0.28, "RPBE": -0.17, "range": "0.12 eV, 48% of their mean size (0.03 eV without RPBE)", "signs": "agree"}, "rates": {"about": "By transition-state theory, at kT/h over the highest in free energy of the top and the two sides, with no tunnelling, diffusion or count of equivalent paths. Where two fragments meet, a constant is per site, and is to be multiplied by both coverages. The adsorbate's atoms vibrate harmonically on a rigid slab, with imaginary modes and those under 50 cm⁻¹ raised to that, which understates the entropy of what is loosely bound.", "°C": [200, 300, 400], "forward": {"rev-vdW-DF2_zero_point_change_to_the_top_eV": -0.02, "rev-vdW-DF2_prefactor_over_the_top_at_300_°C_per_s": "2.0e+12", "log10_rate_constant_per_s": {"rev-vdW-DF2": [9.7, 10.1, 10.5], "r²SCAN+rVV10": [7.8, 8.6, 9.2], "optB88-vdW": [10.0, 10.4, 10.7], "RPBE": [8.8, 9.4, 9.9], "range": [2.2, 1.8, 1.5], "range_without_RPBE": [2.2, 1.8, 1.5]}}, "backward": {"rev-vdW-DF2_zero_point_change_to_the_top_eV": -0.01, "rev-vdW-DF2_prefactor_over_the_top_at_300_°C_per_s": "7.7e+12", "log10_rate_constant_per_s": {"rev-vdW-DF2": [7.1, 8.1, 8.8], "r²SCAN+rVV10": [5.6, 6.9, 7.8], "optB88-vdW": [7.5, 8.4, 9.1], "RPBE": [7.6, 8.5, 9.2], "range": [2.0, 1.6, 1.4], "range_without_RPBE": [1.9, 1.5, 1.3]}}, "from_the_gas": {"about": "Of an ideal gas that is trapped at every collision, and then either leaves or takes this step, on 15 sites a nm².", "collisions_per_site_and_s_at_10_Pa": [12000.0, 11000.0, 10000.0], "log10_chance_per_collision": {"rev-vdW-DF2": [0.0, 0.0, 0.0], "r²SCAN+rVV10": [0.0, 0.0, 0.0], "optB88-vdW": [0.0, 0.0, 0.0], "RPBE": [0.0, 0.0, 0.0], "range": [0.0, 0.0, 0.0], "range_without_RPBE": [0.0, 0.0, 0.0]}}}, "in_rev-vdW-DF2": {"apart": {"AlF*": "Al to 5 Al", "Al*": "Al to 5 Al", "F*": "F to 2 Al"}, "along_the_path": {"before": {"eV_against_the_top_on_the_structures_mesh": -0.07, "parting_Al1–F2_Å": 1.94, "bonded": "Al to 5 Al; F to 1 Al"}, "top": {"eV_against_the_top_on_the_structures_mesh": 0.0, "parting_Al1–F2_Å": 2.5, "bonded": "Al to 5 Al; F to 1 Al"}, "after": {"eV_against_the_top_on_the_structures_mesh": -0.06, "parting_Al1–F2_Å": 3.35, "bonded": "Al to 5 Al; F to 1 Al"}}, "at_the_top": {"bonds_to_the_slab_Å": {"Al1–Al(s)": [2.68, 2.73, 2.88, 2.93, 2.95], "F2–Al(s)": [1.74]}, "bader_charge_e": -0.71, "bader_charges_e": {"Al1": 0.23, "F2": -0.94}, "work_function_eV": {"clean": 4.21, "with_it": 4.49}, "largest_move_of_a_slab_atom_Å": 0.34, "wavenumbers_cm-1": "88i 97 105 168 193 492", "structure_Å": "Al1 0.00 0.00 1.21; F2 0.18 -2.40 1.91; Al(s) -0.04 -0.15 -1.46; Al(s) 0.43 -2.72 0.22; Al(s) 2.41 -0.55 0.05; Al(s) -0.63 2.40 -0.25; Al(s) -2.56 0.37 -0.20"}}, "notes": ["No barrier was sought between the gas and its adsorbed state."], "run_times": ["a search for a fragment's poses with the learned potential PET-MAD (86 atoms): 173 s on 16 vCPUs (Intel Xeon).", "a search for a step's saddles with the learned potential PET-MAD (86 atoms): 463 s on 16 vCPUs (AMD EPYC).", "rev-vdW-DF2 search for a saddle and its ends in our DFT code, with the learned potential PET-MAD choosing the steps (86 atoms): 252 s on 16 vCPUs (AMD EPYC).", "rev-vdW-DF2 relaxation of a slab in our DFT code (84 atoms): 34 s on 16 vCPUs (Intel Xeon).", "rev-vdW-DF2 single point on a slab in our DFT code, with a search for lower electronic states, 3 runs (84 to 86 atoms): 63 to 494 s each on 16 vCPUs (AMD EPYC, Intel Xeon).", "r²SCAN+rVV10 single point on a slab in our DFT code, with a search for lower electronic states, 2 runs (84 to 86 atoms): 99 to 330 s each on 16 vCPUs (AMD EPYC, Intel Xeon).", "optB88-vdW single point on a slab in our DFT code, with a search for lower electronic states, 2 runs (84 to 86 atoms): 38 to 56 s each on 16 vCPUs (AMD EPYC).", "RPBE single point on a slab in our DFT code, with a search for lower electronic states, 2 runs (84 to 86 atoms): 31 to 57 s each on 16 vCPUs (AMD EPYC, Intel Xeon).", "searches for saddles and their ends with a learned potential, and not DFT (86 atoms): 17 s on one shared H100.", "rev-vdW-DF2 force constants of an adsorbate by finite differences in our DFT code (86 atoms): 150 s on 16 vCPUs (AMD EPYC)."]}